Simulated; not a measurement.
{"material": "amorphous Ge₁₃Te₈₇", "family": "selector and phase-change alloys", "design": {"base": "Te", "second": "Ge", "second_percent": 13, "third": null, "third_percent": 0, "fourth": null, "fourth_percent": 0}, "nominal_atomic_percent": {"Ge": 13.0, "Te": 87.0}, "method": "One cell of this glass, which learned potentials quenched from the melt and DFT then relaxed. One cell's values scatter about the glass's. The melts were cooled under a load, which was chosen to bring six trial glasses near their measured densities. So fast a quench leaves more disorder than a real glass has, and the composition may really crystallise or unmix. VASP then calculated the cells in r²SCAN+rVV10 at one k-point, without spin. A cell counts as relaxed if no force is over 0.15 eV/Å. A learned potential proposes how the ions follow a strain or a field, and directions in which it slides are pinned. That can leave one cell's modulus a fifth too high. The moduli are Voigt's averages, an upper bound. Neighbours are counted within 0.4 Å of the sum of their covalent radii but not across four-membered rings, and their means are over the atoms. The mean bond length averages each kind of bond's median. The formation energy is from the elements' crystals and molecules, whose runs had their own cutoff and k-meshes, with no correction. The electrons' responses are plain r²SCAN's. The spectrum is of independent electrons on a finer mesh, with the empty bands raised by HSE06's shift. Tauc's line is fitted where α is 100,000 to 400,000 per cm. The index is at 1550 nm, from that spectrum alone. The index leaves out the defects' absorption, below the Tauc gap or under 0.25 eV in r²SCAN. A nearly gapless cell's index can be a fifth from the others'.", "check_against_measurements": {"summary": "Against measurements on chalcogenide films and glasses, this method's mean error, and its root-mean-square error in a change, were: density 3% low and 4% (32 cases, and 1 with no value); Young's modulus 14% low and 20% (32 cases); index 7% high and 11% (18 cases); dielectric constant κ 4% high and 24% (8 cases, and 2 with no value); Tauc gap 22% low and 29% (27 cases). Over amorphous materials of all sorts, they were 1% high and 2% for 50 bond lengths, and 1% high and 13% for 53 coordination numbers. Between like materials the Tauc gap did no better than predicting no change. There were too few cases to judge dielectric constant κ. No formation energy or thermal conductivity was compared.", "properties": {"density": {"bar": "met", "least_change_taken_as_resolved": "10%"}, "Young's modulus": {"bar": "missed, with an error in a change of 20%, against a bar of 13% and 44% for predicting no change", "least_change_taken_as_resolved": "22%"}, "refractive index": {"bar": "missed, with an error in a change of 11%, against a bar of 3.5% and 22% for predicting no change", "least_change_taken_as_resolved": "13%"}, "mean bond length": {"bar": "missed, with an error in a change of 2.7% among films, against a bar of 2% and 22% for predicting no change", "least_change_taken_as_resolved": "4%"}, "mean coordination number": {"bar": "missed, with an error in a change of 13% (15% among films), against a bar of 10% and 69% for predicting no change", "least_change_taken_as_resolved": "17%"}}, "failed": {"Tauc gap, between like materials": "an error in a change of 29%, against a bar of 9% and 24% for predicting no change"}}, "atoms_in_the_cell": {"Ge": 13, "Te": 87}, "density_g_per_cm3": 5.587, "youngs_modulus_gpa": 19.489, "mean_coordination": 2.3, "mean_bond_length_angstrom": 2.733, "formation_energy_ev_per_atom": 0.094, "bulk_modulus_gpa": 16.019, "shear_modulus_gpa": 7.512, "failures": [], "structure_from_the_learned_potential": {"cubic_cell_side_angstrom": 15.15, "positions_angstrom": {"Ge": [[0.458, 9.105, 5.946], [10.403, 6.593, 5.248], [6.98, 2.878, 8.104], [0.682, 10.054, 9.921], [0.976, 2.329, 0.907], [9.818, 13.657, 0.853], [13.525, 2.717, 9.409], [4.878, 9.805, 2.185], [8.722, 5.526, 1.854], [9.249, 9.844, 6.37], [6.124, 2.483, 3.253], [5.034, 2.719, 6.415], [11.544, 10.674, 14.221]], "Te": [[3.775, 9.489, 14.994], [4.299, 0.97, 2.139], [12.628, 0.375, 8.871], [14.034, 9.067, 8.164], [6.594, 7.095, 7.138], [4.072, 5.474, 9.836], [7.371, 12.311, 3.89], [13.337, 14.674, 3.939], [2.446, 11.362, 8.373], [7.266, 1.376, 14.748], [9.702, 1.211, 9.849], [2.473, 2.836, 7.001], [13.234, 6.33, 11.089], [6.184, 5.728, 0.692], [6.19, 8.236, 11.991], [0.164, 5.937, 9.116], [7.977, 10.29, 11.011], [3.451, 2.926, 0.281], [6.128, 0.63, 5.152], [8.337, 3.937, 12.727], [3.988, 11.578, 11.614], [11.148, 12.346, 8.747], [2.345, 14.633, 5.433], [7.955, 5.716, 4.932], [3.907, 11.944, 3.277], [13.986, 4.235, 7.328], [11.846, 14.826, 12.682], [0.622, 11.803, 13.435], [11.852, 5.011, 3.755], [3.019, 13.719, 0.135], [0.697, 2.894, 10.611], [15.15, 9.117, 13.917], [14.475, 12.104, 10.945], [9.256, 11.957, 14.108], [7.417, 8.012, 14.987], [6.661, 9.616, 6.054], [7.453, 10.029, 2.03], [14.406, 3.182, 14.299], [4.983, 4.49, 4.456], [4.265, 15.104, 8.839], [11.959, 3.866, 11.13], [15.126, 3.643, 2.916], [0.036, 1.114, 12.623], [4.758, 5.477, 12.638], [5.275, 11.765, 14.102], [0.637, 14.917, 1.095], [13.665, 11.937, 7.679], [11.78, 9.863, 11.779], [13.224, 12.033, 0.548], [8.395, 5.854, 10.556], [0.168, 6.799, 4.823], [10.707, 7.374, 13.034], [6.687, 2.131, 10.61], [7.438, 14.365, 1.702], [0.175, 14.851, 7.534], [11.541, 6.578, 7.638], [8.24, 0.716, 7.311], [3.396, 0.226, 13.011], [6.199, 12.211, 10.08], [11.229, 8.441, 0.42], [1.423, 10.871, 2.433], [10.791, 9.021, 4.419], [3.887, 2.396, 10.687], [11.083, 2.875, 5.443], [13.756, 7.766, 2.659], [3.945, 7.8, 3.556], [14.943, 1.587, 4.827], [4.819, 8.198, 9.48], [4.306, 13.125, 6.694], [9.571, 12.428, 6.428], [14.958, 11.28, 4.628], [10.236, 4.799, 14.65], [0.145, 6.322, 0.779], [11.254, 0.573, 0.076], [1.765, 14.143, 9.783], [9.163, 4.398, 8.329], [8.465, 2.826, 2.14], [11.215, 12.203, 2.527], [10.838, 0.821, 3.679], [2.928, 9.145, 6.717], [1.411, 8.222, 11.699], [6.118, 14.772, 12.877], [2.109, 5.02, 13.44], [9.404, 14.12, 11.578], [9.958, 8.64, 8.643], [3.126, 6.516, 1.243], [2.734, 5.597, 6.904]]}}, "structure_relaxed_by_dft": {"cubic_cell_side_angstrom": 15.298, "positions_angstrom": {"Ge": [[0.558, 9.183, 6.0], [10.559, 6.759, 5.388], [7.17, 2.935, 8.193], [0.983, 10.174, 10.025], [0.519, 2.24, 0.989], [9.704, 14.01, 0.759], [13.535, 2.932, 9.447], [5.081, 9.859, 2.205], [9.243, 5.99, 1.49], [9.493, 10.099, 6.391], [6.239, 2.766, 3.148], [5.3, 2.784, 6.43], [11.432, 10.949, 14.308]], "Te": [[3.861, 9.556, 15.211], [4.072, 1.405, 2.328], [12.517, 0.55, 8.852], [14.375, 9.265, 8.319], [6.778, 7.326, 7.077], [4.154, 5.563, 9.738], [7.519, 12.496, 3.756], [13.197, 14.812, 4.129], [2.742, 11.32, 8.416], [7.047, 1.421, 14.767], [9.948, 0.967, 9.877], [2.743, 2.802, 7.123], [13.455, 6.615, 11.3], [5.485, 5.427, 0.564], [6.031, 7.934, 12.261], [0.212, 6.112, 9.315], [8.061, 9.768, 11.819], [3.0, 2.943, 0.269], [6.419, 0.85, 4.976], [8.366, 4.019, 12.719], [4.199, 11.622, 11.923], [11.523, 12.595, 8.708], [2.415, 14.793, 5.51], [8.078, 5.955, 4.99], [3.964, 11.997, 3.254], [14.124, 4.544, 7.45], [11.821, 14.921, 12.71], [0.791, 11.572, 13.693], [11.97, 5.086, 3.927], [2.951, 14.008, 0.369], [0.593, 2.557, 10.626], [0.014, 8.921, 13.761], [15.03, 12.244, 11.167], [9.074, 12.236, 14.211], [7.291, 7.475, 0.19], [6.894, 9.875, 6.041], [7.643, 10.296, 2.052], [14.135, 3.113, 14.466], [5.1, 4.636, 4.565], [5.047, 14.763, 8.723], [12.126, 4.16, 11.251], [14.912, 3.545, 3.078], [15.072, 1.072, 12.763], [4.586, 4.544, 12.857], [5.274, 11.925, 14.458], [0.409, 14.922, 1.192], [14.089, 12.156, 7.825], [11.838, 10.207, 11.89], [13.064, 12.248, 0.59], [8.29, 5.917, 10.626], [0.262, 6.902, 4.794], [10.888, 7.6, 12.989], [6.617, 2.121, 10.657], [7.322, 14.724, 1.602], [0.873, 15.158, 7.86], [11.685, 6.848, 7.795], [8.469, 0.747, 7.407], [3.201, 0.228, 13.317], [6.605, 11.791, 10.53], [10.991, 8.669, 0.288], [1.551, 10.686, 2.526], [11.033, 9.154, 4.489], [3.864, 2.582, 10.78], [10.964, 2.96, 5.511], [13.876, 7.726, 2.665], [4.363, 7.769, 3.529], [14.88, 1.475, 5.072], [4.809, 8.334, 9.723], [4.565, 13.233, 6.424], [9.944, 12.675, 6.437], [15.234, 11.343, 4.671], [10.43, 4.965, 14.517], [14.686, 5.854, 0.771], [11.226, 0.663, 15.208], [2.556, 14.14, 9.901], [9.252, 4.538, 8.439], [8.411, 3.294, 1.77], [10.96, 12.38, 2.411], [10.847, 1.014, 3.622], [3.043, 9.085, 6.744], [1.788, 8.234, 11.692], [5.897, 14.886, 12.979], [2.05, 5.34, 13.621], [9.389, 13.91, 11.758], [10.059, 8.937, 8.67], [3.074, 6.642, 1.292], [2.985, 5.562, 7.089]]}}, "run_times": ["melt and quench on a learned NEP in LAMMPS, and an anneal on PET-MAD-S 1.6, 6 runs (100 atoms): 631 to 762 s each on 4 vCPUs (AMD EPYC, Intel Xeon).", "r²SCAN+rVV10 relaxation in VASP, 6 runs (100 atoms): 1,073 to 3,119 s each on 16 vCPUs (AMD EPYC, Intel Xeon).", "r²SCAN response to a field in VASP, 3 runs (100 atoms): 1,864 to 11,596 s each on 16 vCPUs (AMD EPYC, Intel Xeon).", "r²SCAN+rVV10 force constants in VASP, 3 runs (100 atoms): 882 to 996 s each on 16 vCPUs (AMD EPYC).", "r²SCAN+rVV10 elastic constants in VASP, 6 runs (100 atoms): 1,196 to 1,929 s each on 16 vCPUs (AMD EPYC, Intel Xeon).", "HSE06 levels in VASP, 4 runs (100 atoms): 201 to 364 s each on 16 vCPUs (AMD EPYC, Intel Xeon).", "r²SCAN optical spectrum in VASP, 4 runs (100 atoms): 450 to 952 s each on 16 vCPUs (AMD EPYC, Intel Xeon).", "r²SCAN response to a field in VASP, with no result: 151 s on 16 vCPUs (AMD EPYC)."]}